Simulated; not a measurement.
{"formula": "Mn3Ga2Al2", "space_group": "C2/m", "property": "electric field gradients and quadrupole couplings", "method": {"name": "r²SCAN", "program": "dft", "known_error": "In our tests on 74 crystals, none a known magnet or with a U, 83 quadrupole couplings lay typically 10% from the measured ones, but small ones can be far off, and in four salts with nearly degenerate d orbitals Fe's Mössbauer splittings were mostly 1.6 to 3 times too large."}, "notes": ["The gradients are for atoms at rest. Vzz is the tensor's principal value of largest size. A coupling is the size of eQVzz/h, for the isotope's tabulated quadrupole moment Q (Stone, IAEA, INDC(NDS)-0833, 2021). A site's number counts its element's sites in the structure's order.", "The gradients are those of the magnetic state, whose order, uneven filling of the orbitals or slight distortion can give a site a gradient or an asymmetry that the structure's symmetry forbids. Where it makes a site's atoms differ, the largest is given. An NQR line leaves out the hyperfine field of that order, which would split it.", "The remaining notes are on the crystal's structure and ground state.", "r²SCAN can give a metal moments that are too large, or that the real one lacks, and can choose the wrong order.", "r²SCAN's large moments on Mn made several metals' volumes over 5% too large in our tests."], "caution": "Some of these results are doubtful; see the notes after them.", "values": {"sites": {"Mn1": {"Vzz_1e21_V_per_m2": 5.9, "asymmetry": 0.49, "isotope": "55Mn", "quadrupole_coupling_size_MHz": 47.1, "highest_NQR_line_MHz": 13.6}, "Mn2": {"Vzz_1e21_V_per_m2": -3.1, "asymmetry": 0.56, "isotope": "55Mn", "quadrupole_coupling_size_MHz": 24.7, "highest_NQR_line_MHz": 7.03}, "Ga": {"Vzz_1e21_V_per_m2": 4.74, "asymmetry": 0.7, "isotope": "69Ga", "quadrupole_coupling_size_MHz": 19.6, "highest_NQR_line_MHz": 10.6}, "Al": {"Vzz_1e21_V_per_m2": 0.62, "asymmetry": 0.14, "Vzz_axis": "along its bonds to Ga and Mn", "isotope": "27Al", "quadrupole_coupling_size_MHz": 2.2, "highest_NQR_line_MHz": 0.656}}}, "structure": {"cell": {"a": 8.371, "b": 3.798, "c": 6.344, "beta": 101.2}, "sites": [["Mn", "2a", 0, 0, 0], ["Mn", "4i", 0.4227, 0, 0.2854], ["Ga", "4i", 0.2897, 0, 0.8614], ["Al", "4i", 0.1366, 0, 0.4236]], "relaxed_in": "r²SCAN", "starting_structure": "a calculated one from the Alexandria database"}, "ground_state": {"method": "r²SCAN", "program": "dft", "energy_above_hull_meV_per_atom": 37, "magnetic_order": "antiferromagnetic"}, "notes_on_the_results": {"notes": ["By Löwdin's projections, Al's p orbital along the axis of Vzz holds 0.78 electrons, and the two across it 0.81 each on average. These counts move charge from anions to cations, so they compare only between sites with like neighbours, and to about 0.03 electron. In our tests an imbalance of under 0.2 electron followed the gradient poorly.", "At Mn1, Mn2 and Ga, a coarser mesh of k-points may change the gradient by up to a quarter, or by 0.04 × 10²¹ V/m² where it is small."]}, "run_times": {"this_property": ["r²SCAN single point with electric field gradients, 2 runs (14 atoms, spin-polarised): 38 s (432 k-points) and 63 s (960 k-points) on 16 vCPUs (AMD EPYC).", "r²SCAN single point (14 atoms, 432 k-points, spin-polarised): 40 s on 16 vCPUs (AMD EPYC).", "Together these used 38 vCPU-minutes."]}}